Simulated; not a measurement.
{"material": "amorphous Si₇₃B₂₇ oxynitride with 73% N", "nominal_atomic_percent": {"B": 11.41, "N": 42.15, "O": 15.59, "Si": 30.85}, "how_its_cells_were_made": "The learned potential PET-MAD-S 1.6 cooled 6 melts of about 98 atoms (starting temperature 3800 to 4500 K) at 110 to 120 K/ps, with its pressure corrected to DFT's, to 45% of their starting temperature, and then to 300 K in a few ps. VASP, in r²SCAN+rVV10 without spin, then relaxed each glass's atoms and volume at 0 K. Springs kept the hot anions from pairing. So fast a quench leaves more disorder than a real glass has, and the composition may really crystallise or unmix.", "caution": "Some of these results are doubtful; see the notes after them.", "cell": "Number 2 of 6. One cell's values scatter about the glass's.", "atoms_in_the_cell": {"B": 11, "N": 41, "O": 15, "Si": 30}, "structure": {"method": "A learned potential's quench, last relaxed in r²SCAN+rVV10 by our DFT code.", "cubic_cell_side_angstrom": 10.365, "positions_angstrom": {"B": [[8.1, 2.34, 3.59], [7.92, 1.99, 9.48], [5.01, 6.2, 4.86], [8.29, 10.2, 3.54], [4.12, 5.41, 2.84], [2.3, 1.01, 1.96], [6.1, 4.31, 5.94], [2.64, 3.57, 6.02], [8.98, 0.21, 9.12], [2.41, 6.55, 2.19], [2.45, 3.51, 8.47]], "N": [[6.27, 0.33, 1.05], [2.99, 9.46, 5.54], [3.98, 1.42, 9.98], [1.41, 5.79, 2.98], [2.04, 7.86, 1.75], [1.7, 0.49, 0.65], [1.12, 3.37, 8.28], [8.01, 8.96, 3.89], [7.07, 7.37, 7.24], [10.14, 6.71, 8.05], [0.64, 8.58, 4.24], [6.18, 7.02, 4.65], [2.86, 2.35, 2.07], [4.32, 8.37, 7.73], [1.62, 6.6, 5.79], [5.17, 6.43, 9.83], [3.77, 6.28, 4.01], [5.03, 9.4, 3.23], [7.05, 5.05, 1.24], [4.77, 4.15, 3.14], [8.34, 1.03, 2.95], [9.28, 1.57, 8.89], [3.29, 3.17, 7.12], [0.25, 6.29, 0.46], [9.01, 9.33, 8.3], [2.73, 6.89, 9.55], [8.04, 6.96, 9.85], [7.42, 4.85, 5.75], [3.15, 4.02, 9.74], [5.96, 9.56, 5.79], [3.52, 5.76, 1.61], [4.05, 1.65, 4.65], [6.72, 1.65, 8.96], [9.11, 7.05, 5.5], [8.93, 10.24, 0.24], [4.13, 9.13, 0.19], [2.46, 0.03, 3.01], [5.32, 2.97, 0.85], [9.13, 4.35, 9.58], [2.46, 3.9, 4.72], [8.06, 2.4, 0.61]], "O": [[2.52, 10.06, 8.49], [9.56, 4.35, 1.96], [6.28, 7.87, 1.39], [6.48, 9.13, 8.77], [5.03, 5.18, 5.8], [10.2, 4.73, 5.73], [0.94, 8.84, 6.96], [5.88, 2.98, 6.21], [8.89, 3.26, 7.23], [0.69, 8.73, 9.8], [7.13, 3.12, 3.09], [4.41, 0.78, 7.19], [9.3, 6.88, 2.77], [8.85, 2.69, 4.66], [0.01, 9.5, 2.07]], "Si": [[6.63, 6.54, 0.43], [5.38, 9.26, 1.46], [8.81, 3.85, 5.79], [7.76, 8.13, 8.62], [3.57, 2.95, 3.59], [3.52, 9.78, 7.19], [3.07, 0.05, 9.98], [9.41, 7.87, 4.06], [7.46, 6.57, 5.81], [0.2, 10.04, 0.57], [3.65, 2.82, 0.52], [6.18, 8.74, 4.38], [9.47, 6.0, 9.52], [5.68, 1.55, 10.26], [10.31, 5.79, 2.1], [8.46, 4.02, 0.76], [4.21, 7.84, 9.37], [3.78, 10.31, 4.18], [1.49, 7.4, 0.18], [7.89, 0.85, 1.23], [9.89, 3.1, 8.5], [0.03, 8.42, 8.18], [3.68, 5.58, 10.22], [4.52, 2.11, 6.33], [2.21, 5.63, 4.48], [5.94, 8.69, 7.2], [1.39, 9.06, 2.8], [0.01, 6.23, 6.35], [6.09, 3.83, 2.05], [1.66, 8.36, 5.59]]}}, "density": {"method": "The volume that VASP's r²SCAN+rVV10 gave after the learned potential's quench.", "known_error": "It was 4% from the measured density (root mean square) in 45 oxide glasses and dense films.", "g_per_cm3": 2.65}, "thermal_conductivity": {"method": "Calculated by the harmonic theory of Allen and Feldman, in r²SCAN+rVV10 without spin, by our plane-wave PAW DFT code. That relaxed the cell's atoms again at its volume, to 0.003 eV/Å, and found its force constants by perturbation theory, at 500 eV and Γ. They were interpolated to 4×4×4 wavevectors, with the long-ranged forces of the Born charges. A mode's diffusivity sums its couplings to the others by the heat flux, and we gave that sum's delta function a Gaussian's standard deviation of 2 meV, which is four spacings of the lower half of the modes. The modes have Bose–Einstein statistics, and the structure is frozen at every temperature. Anharmonicity, the long free paths of sound waves, any electrons' heat and a film's interfaces are left out.", "known_error": "It usually reads low, and it failed its check on films. For about 55 bulk oxide glasses at room temperature, it gave a median 0.8 of the measured value, and 0.65 to 1.1 for eight in ten. About a quarter of those were measured as diffusivities, which we multiplied by our own heat capacities. For 19 oxide and nitride films the median was 0.8 too, but that range was 0.5 to 1.6, and it predicted the changes between one laboratory's films no better than assuming none. In–Zn and In–Ga–Zn oxides read 0.45 to 0.75, and no oxide of Hf or Zr could be checked. Other temperatures are nearly unchecked, and the cold values can be much lower still, as Si₃N₄'s was at 100 K.", "at_300_k_w_per_m_k": 1.15, "along_x_y_and_z_at_300_k_w_per_m_k": [1.12, 1.15, 1.17], "by_temperature_w_per_m_k": {"100 K": 0.433, "150 K": 0.686, "200 K": 0.883, "250 K": 1.03, "300 K": 1.15, "400 K": 1.3, "500 K": 1.4, "600 K": 1.47}}, "dielectric_response": {"method": "Perturbation theory in r²SCAN+rVV10 by our DFT code, on a shifted 2×2×2 mesh, with the ions' part from the harmonic modes at Γ. One soft mode can dominate that part in a cell.", "known_error": "These weren't themselves checked against measurements. In 356 oxide cells both constants were a median 2% above those of a method in VASP, whose static constant erred by about 25% against measured oxides. That one was 1.6 to 1.8 times too high for five of nine films with much La or Zr, and only 0.4 to 0.6 of the four highest measured constants, those of Nb₂O₅, SrTa₂O₆, LaLuO₃ and a bismuth borate.", "electronic_dielectric_constant": 3.44, "static_dielectric_constant": 6.76, "mean_born_charges_e": {"B": 2.06, "N": -2.26, "O": -1.9, "Si": 3.28}}, "notes_on_the_results": {"caution": ["In this cell, as last relaxed in r²SCAN+rVV10 by our DFT code, boron has only two neighbours within 2 Å at 2 of 11 sites. The learned potential's fast quench often leaves such atoms, which a real glass needn't have. In r²SCAN+rVV10, cells with them typically have a harmonic mode at 1,800 to 2,100 cm⁻¹, which cells without them lack."]}, "run_times": ["r²SCAN+rVV10 relaxation, perturbation theory with a field and Allen–Feldman sums in our DFT code (97 atoms): 279 s on 16 vCPUs (AMD EPYC)."]}